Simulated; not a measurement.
{"formula": "Ta4Mn3Fe", "space_group": "Pmmm", "property": "surface energy and work function", "of": {"face": "(0 1 0)", "terminations": ["Ta2Mn2, with Ta2MnFe at 2.16 Å beneath it as cut", "Ta2MnFe, with Ta2Mn2 at 2.15 Å beneath it as cut"]}, "method": {"name": "r²SCAN on a slab", "program": "dft", "known_error": "In our r²SCAN tests on four faces of Fe and Ni, work functions were 0.25 to 1.0 eV too low, and Fe's mean surface energy matched measurement; other magnets' are untested."}, "notes": ["The slab was started in the crystal's magnetic order, and no other was tried at the face.", "The surface stress is rough: in our test on one face of a metal, it went from 0.8 to 1.9 N/m with the mesh and the thickness.", "The moments are sizes, for each element's outermost atoms, however deep those lie. Each is within a sphere whose radius is about 0.4 of its atom's shortest bond, so a change in that bond at the face changes the value by that alone.", "The slab's two sides differ, so its energy and stress are their means, and any pair of numbers is in the order of the terminations.", "The slab is bare and stoichiometric. A learned potential (PET-OMat) chose its cut and starting positions, from which r²SCAN relaxed it, with its middle held. A reconstruction may have been missed, and no other thickness was tried.", "The values leave out spin–orbit coupling.", "The remaining notes are on the crystal's structure and ground state.", "r²SCAN puts the magnetic metals Cr, Fe and Co too low in energy beside many of their compounds, so one that has been made can seem unstable, most of all where that element is among its competing phases.", "r²SCAN can give a metal moments that are too large, or that the real one lacks, and can choose the wrong order."], "caution": "The crystal's structure or ground state is in some doubt; see the notes after the results.", "values": {"mean_surface_energy_J_per_m2": 2.8, "work_function_eV": [4.81, 4.69], "mean_tensile_surface_stress_averaged_over_directions_N_per_m": 2.3, "outer_atoms_move_out_from_slab_middle_A": [{"Ta": 0.05, "Mn": -0.02}, {"Ta": 0.03, "Mn": 0.01, "Fe": -0.18}], "moment_within_spheres_of_topmost_atoms_μB": [{"Fe": 1.73}, {"Fe": 1.47}], "their_moment_within_spheres_in_the_crystal_μB": [{"Fe": 1.37}, {"Fe": 1.37}]}, "structure": {"cell": {"a": 3.052, "b": 4.309, "c": 8.606}, "sites": [["Ta", "1a", 0, 0, 0], ["Ta", "1c", 0, 0, 0.5], ["Ta", "2r", 0, 0.5, 0.2488], ["Mn", "1f", 0.5, 0.5, 0], ["Mn", "2s", 0.5, 0, 0.2506], ["Fe", "1h", 0.5, 0.5, 0.5]], "relaxed_in": "r²SCAN", "starting_structure": "a calculated one from the Alexandria database", "slab": {"atoms": 24, "thickness_A": 12.9, "surface_cell": {"a": 3.05, "b": 8.61, "gamma": 90.0}}}, "ground_state": {"method": "r²SCAN", "program": "dft", "energy_above_hull_meV_per_atom": 27, "magnetic_order": "ferromagnetic", "kind_of_order_is_decided_in_this_method": false}, "notes_on_the_results": {"notes": ["The cut breaks 22.8 Ta–Mn (2.64 Å), 15.2 Ta–Ta (3.04 to 3.05 Å), 7.6 Mn–Fe (3.04 Å), 7.6 Mn–Mn (3.05 Å) and 7.6 Ta–Fe (2.64 Å) bonds per nm², for the two new faces together.", "The remaining notes are on the crystal's structure and ground state.", "The magnetic order is undecided, since the lowest states are too close to rank with confidence."]}, "run_times": {"this_property": ["The learned potential PET-OMat, first guess at the structure, which DFT may not use (8 atoms): 11 s on 4 vCPUs (AMD EPYC).", "The learned potential PET-OMat, screening and relaxations of candidate slabs, 3 runs (at most 96 atoms): from 20 s (1 face) to 1.7 min (12 faces) on 16 vCPUs (AMD EPYC), summing to 2.8 min.", "r²SCAN relaxation in a fixed cell, 4 runs (spin-polarised, cell with vacuum): from 1.7 min (16 atoms, 108 k-points, 5 steps) to 9.6 min (24 atoms, 48 k-points, 9 steps) on 16 vCPUs (Intel Xeon), summing to 22 min.", "r²SCAN single point, 7 runs (spin-polarised): from 31 s (8 atoms, 2,016 k-points) to 4.1 min (24 atoms, 108 k-points, cell with vacuum) on 16 vCPUs, summing to 16 min.", "Together these used 11 vCPU-hours.", "These runs were for 4 cuts of its faces together."]}}